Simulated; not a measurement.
{"formula": "Fe4Pt5", "space_group": "I4/mmm", "property": "plasma frequency and Fermi velocity", "method": {"name": "r²SCAN", "program": "The DFT code and BoltzTraP2 26.3.1", "known_error": "In our tests on 28 metals, its plasma frequencies missed the measured ones by 13% in the median and were mostly too high, most of all in the magnets Fe and FeSn, at 1.7 and 2.6 times the measured."}, "notes": ["BoltzTraP2 interpolated the bands from 383 irreducible k-points. The sums over the Fermi surface are at 300 K, without spin–orbit coupling. The plasma frequency is Drude's, unscreened. All electrons are taken to have one mean free path λ, which isn't calculated. Correlations that make electrons heavier are left out.", "These are the figures of the magnetic order that is given, and can change much with that order.", "The remaining notes are on the crystal's structure and ground state.", "r²SCAN puts the magnetic metals Cr, Fe and Co too low in energy beside many of their compounds, so one that has been made can seem unstable, most of all where that element is among its competing phases.", "r²SCAN can give a metal moments that are too large, or that the real one lacks, and can choose the wrong order."], "caution": "The crystal's structure or ground state is in some doubt; see the notes after the results.", "values": {"plasma_frequency_eV": 5.22, "rms_fermi_velocity_1e5_m_per_s": 4.45, "resistivity_times_mean_free_path_1e-16_ohm_m2": 11.8, "lowest_plasma_frequency_eV": 5.1, "highest_plasma_frequency_eV": 5.45, "resistivity_times_mean_free_path_along_best_axis_1e-16_ohm_m2": 9.37, "resistivity_times_mean_free_path_along_worst_axis_1e-16_ohm_m2": 13.5, "spin_polarisation_of_current_percent": 67}, "structure": {"cell": {"a": 8.023, "c": 3.973}, "sites": [["Fe", "8i", 0.3349, 0, 0], ["Pt", "2a", 0, 0, 0], ["Pt", "8h", 0.3295, 0.3295, 0]], "relaxed_in": "r²SCAN", "starting_structure": "a calculated one from the Alexandria database"}, "ground_state": {"method": "r²SCAN", "program": "dft", "energy_above_hull_meV_per_atom": 82, "magnetic_order": "ferromagnetic", "kind_of_order_is_decided_in_this_method": false}, "notes_on_the_results": {"notes": ["The plasma frequency is 5.10 eV in the ab plane and 5.45 along c, with a root mean square of 5.22.", "The resistivity times λ is 13.5 × 10⁻¹⁶ Ω m² in the ab plane and 9.37 along c, with a harmonic mean of 11.8.", "The mean plasma frequency is 4.76 eV for the majority spin and 2.13 eV for the minority spin, which add in squares. In these sums the two spins have 0.17 and 0.57 states per eV and atom, with root-mean-square velocities of 8.40 and 2.07 × 10⁵ m/s. With one relaxation time, the current's spin polarisation is 67%, in favour of the majority spin.", "The remaining notes are on the crystal's structure and ground state.", "The magnetic order is undecided, since the lowest states are too close to rank with confidence."]}, "run_times": {"this_property": ["r²SCAN single point with band energies, 5 runs (9 atoms, 648 k-points, spin-polarised): from 19 s (bands at 159 k-points) to 33 s (bands at 383 k-points) on 16 vCPUs (AMD EPYC), summing to 2.3 min.", "BoltzTraP2, band interpolation and Boltzmann transport, 3 runs (9 atoms, 14 bands): from 29 s (78 irreducible k-points) to 39 s (383 irreducible k-points) on 4 vCPUs, summing to 99 s.", "Together these used 43 vCPU-minutes."]}}